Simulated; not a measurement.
{"formula": "WMoTe4", "space_group": "Cmm2", "property": "spin–orbit splittings at the band edges", "method": {"name": "r²SCAN with spin–orbit coupling", "program": "dft", "known_error": "In our tests on 11 semiconductors with no atom heavier than tellurium, r²SCAN's split-off energies were typically 5% under the measured ones (in Carrier and Wei, arXiv:cond-mat/0403409), while its gaps are usually too narrow, and its spin splittings have had only one test against measurement (Sakano et al., arXiv:1205.3005)."}, "notes": ["The bands, and so the gap, were made self-consistent with spin–orbit coupling, with no atom moved.", "Coordinates of k are in the reciprocal axes of the conventional cell.", "The remaining notes are on the crystal's structure and ground state.", "Without spin–orbit coupling, a narrow gap in r²SCAN+rVV10 of a compound of Sb, Te, Hg or Tl can be too wide as well as too narrow.", "With spin–orbit coupling a gap in r²SCAN+rVV10 is usually too narrow, so it needn't be nearer the real one than the gap without."], "caution": "The crystal's structure or ground state is in some doubt; see the notes after the results.", "values": {"r²SCAN_gap_without_the_coupling_eV": 1.06, "r²SCAN_gap_with_the_coupling_eV": 0.86, "valence_top_at": "near k = (0.32, 0.97, 0)", "conduction_bottom_at": "near k = (0.21, 0.01, 0.39)", "valence_spin_splitting_meV": 360, "conduction_spin_splitting_meV": 61}, "structure": {"cell": {"a": 3.553, "b": 14.522, "c": 6.121}, "sites": [["W", "2a", 0, 0, 0], ["Mo", "2b", 0, 0.5, 0.4983], ["Te", "4e", 0, 0.1238, 0.3332], ["Te", "4e", 0, 0.3766, 0.8327]], "relaxed_in": "r²SCAN+rVV10", "starting_structure": "a calculated one from the Open Quantum Materials Database"}, "ground_state": {"method": "r²SCAN+rVV10", "program": "dft", "energy_above_hull_meV_per_atom": 25, "magnetic_order": "none"}, "notes_on_the_results": {"notes": ["Without the coupling, neither edge is a threefold level that lies clear of the other bands, so no split-off energy is given.", "Spins at the valence edge: the band's two branches lie 359 meV apart, with their spins along [0 1 0]. The edge is a valley away from the k-points at which time reversal makes them meet, so it has no linear coefficient.", "Spins at the conduction edge: the band's two branches lie 61 meV apart, with their spins along [0 1 0]. The edge is a valley away from the k-points at which time reversal makes them meet, so it has no linear coefficient. Of such points the band comes nearest to the edge at the zone-boundary point k = (0, 0, 0.5), 259 meV higher, near which its branches part by 2αk, with α of 0.10 eV Å along [1 0 0], under 0.05 along [0 1 0], and next to nothing at right angles to both.", "The remaining notes are on the crystal's structure and ground state.", "Another structure of this formula, one from Alexandria in space group Cm, lies 16 meV per atom below the crystal."]}, "run_times": {"this_property": ["r²SCAN single point, 2 runs (6 atoms): 8 s (60 k-points) and 14 s (240 k-points) on 4 vCPUs (AMD EPYC).", "r²SCAN single point with band energies, 4 runs (6 atoms, 60 k-points): from 8 s (bands at 11 k-points) to 17 s (bands at 103 k-points) on 4 vCPUs (AMD EPYC), summing to 45 s.", "r²SCAN+SOC single point with band energies (6 atoms, 60 k-points, with a search for the band edges over many further k-points): 16 s on 16 vCPUs (AMD EPYC).", "Together these used 8.7 vCPU-minutes."]}}